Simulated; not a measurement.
{"formula": "SrCuAl", "space_group": "P4/nmm", "property": "relaxed structure and formation energy", "method": {"name": "r²SCAN", "program": "dft", "known_error": "On layered and molecular crystals in our tests, it missed measured formation enthalpies by 0.09 eV per atom on average, and without dispersion forces made volumes 4% too large. Its competing phases and elements may have used any of our builds. Put on one zero, their energies agreed within 0.13 meV per atom in nine of ten, but about one magnetic run in fifty ended in another state."}, "notes": ["A learned potential took the relaxation's first steps, and DFT finished it. No distortion of lower symmetry was looked for, except any that an order of spins or orbitals brings, so the crystal may be unstable against one.", "The hull is built from a list of measured and predicted phases of these elements, in the same method. Most of those were relaxed by a learned potential and then loosely by DFT, which in a few left the potential's cell as it was.", "In our tests the cohesive energies of 22 transition metals missed by 0.4 eV per atom on average, and a compound carries its elements' errors in proportion.", "The states at the Fermi level are averaged over about 0.1 eV.", "The formation energy is relative to fcc Sr (ferromagnetic in r²SCAN, unlike the real metal; the moments lower that metal by about 8 meV per Sr atom), fcc Cu and fcc Al.", "Our list of phases has no other structure of this formula, so none was compared."], "caution": "Some of these results are doubtful; see the notes after them.", "structure": {"origin_choice": 2, "cell": {"a": 4.213, "c": 8.321}, "sites": [["Sr", "2c", 0.25, 0.25, 0.319], ["Cu", "2c", 0.25, 0.25, 0.8372], ["Al", "2a", 0.75, 0.25, 0]], "relaxed_in": "r²SCAN", "before_relaxation": {"source": "a calculated one from the Alexandria database", "space_group": "P4/nmm", "origin_choice": 2, "cell": {"a": 4.271, "c": 8.035}, "sites": [["Sr", "2c", 0.25, 0.25, 0.3261], ["Cu", "2c", 0.25, 0.25, 0.8292], ["Al", "2a", 0.75, 0.25, 0]]}}, "values": {"formation_energy_eV_per_atom": -0.207, "energy_above_hull_meV_per_atom": 54, "cohesive_energy_eV_per_atom": 3.3, "band_gap_eV": 0.0, "states_at_fermi_level_per_eV_per_atom": 0.61, "unenhanced_sommerfeld_coefficient_mJ_per_K2_per_mol_of_atoms": 1.43, "density_g_per_cm3": 4.01, "volume_Å3_per_atom": 24.62, "magnetic_order": "none", "dimensions_of_bonding": 2, "is_polar": false, "nearest_neighbours_Å": {"Cu–Al": 2.5, "Sr–Cu": 3.25}, "neighbours": {"Sr": "4 Cu at 3.25 Å, 4 Al at 3.39 Å and 8 Sr (4 at 4.21 and 4 at 4.24 Å) [1 more Cu at 4.01 Å]", "Cu": "4 Al at 2.50 Å and 4 Sr at 3.25 Å", "Al": "4 Cu at 2.50 Å, 4 Al at 2.98 Å and 4 Sr at 3.39 Å [distorted cuboctahedron]"}, "lowest_mixture_of_other_formulas": [{"formula": "SrCuAl2", "space_group": "Cmcm", "share_of_atoms": 0.444, "formation_energy_eV_per_atom": -0.327, "structure_is_by_analogy": true}, {"formula": "SrCu2Al", "space_group": "R-3m", "share_of_atoms": 0.444, "formation_energy_eV_per_atom": -0.258, "structure_is_by_analogy": true}, {"formula": "Sr", "share_of_atoms": 0.111}], "energy_above_that_mixture_meV_per_atom": 54}, "notes_on_the_results": {"notes": ["The strongest bonds, judged by their lengths, form layers, and the shortest contact between those is Sr–Sr at 4.24 Å.", "The relaxed crystal is itself among the listed phases, one from Alexandria.", "No lower state came from starting with parallel spins.", "The Sr–Sr contact of 4.24 Å isn't counted as a bond, but is at most 5% longer than the bonds in Sr metal, so the crystal's bonding may well be three-dimensional after all."]}, "run_times": {"relaxation_and_ground_state": ["The learned potential PET-MAD, first guess at the structure, which DFT may not use (6 atoms): 16 s on 4 vCPUs (AMD EPYC).", "r²SCAN single point, 5 runs (6 atoms): from 5 s (216 k-points, light settings) to 12 s (216 k-points, spin-polarised, light settings) on 4 vCPUs (AMD EPYC), summing to 42 s.", "r²SCAN relaxation (6 atoms, 294 k-points, 6 steps): 16 s on 4 vCPUs (AMD EPYC).", "r²SCAN relaxation (6 atoms, 576 k-points, 6 steps): 10 s on 16 vCPUs (AMD EPYC).", "r²SCAN single point with band energies (6 atoms, 294 k-points, bands at 158 k-points): 10 s on 4 vCPUs (AMD EPYC).", "Together these used 8.3 vCPU-minutes."]}}